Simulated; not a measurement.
{"material": "A monolayer of SnS, of SnS's type, at −1% biaxial strain", "series": ["A monolayer of SnS: the biaxial strain changes"], "method": "Plane-wave PAW DFT in VASP, with static nuclei and a dipole correction, for a free-standing layer. It's relaxed in r²SCAN+rVV10 at 500 eV and 10×10 k-points, and everything is relaxed again in each of r²SCAN, PBEsol and LDA. The strain is from each method's own relaxed lattice (positive is tensile), and is held. No larger cell was tried, so an antipolar or other form could lie lower. HSE06 gives single points on the r²SCAN+rVV10 structures, at 350 eV and 8×8 k-points. Levels are generalised Kohn–Sham ones, on the mesh and the lines of symmetry, or for HSE06 on its mesh and at the main method's edges and valleys. Spin–orbit coupling is left out unless it's named, and starts with spin were tried in r²SCAN+rVV10. The layer's type of structure is assumed, and it may never have been made in that form. The polar form is tested by shaking it and relaxing it again without symmetry, in one cell. A reversal is the same in every cell, on the polar form's lattice. Its path is a climbing-image elastic band without symmetry, by way of the lowest of several forms that lie midway between the polarities. Any other of those that lies under that band's top gets a band too, and the lowest top, to within 1%, is the barrier. It's tested for a lower way beside it, by its curvatures or, if it's a midway form, by a shake. HSE06's barrier is only the highest of its energies at the summits and wells of r²SCAN+rVV10's path, and not its own saddle's. Real layers switch by nuclei and moving walls, so the barrier gives no coercive field or Curie temperature. The FFT grids are set by hand, so that compared runs share them, and VASP warns wherever one is under its accurate size.", "definitions": "The layer has two puckered planes, in a rectangular cell of 4 atoms. Its polar shift is the metals' along x (armchair), against the chalcogens that they face across the layer. The polarisation is the dipole per area, from Berry phases on the straight way from no shift, and the effective charge is a metal's share of that dipole over the shift. The barrier is the top of the path over the polar form, with that form's lattice held.", "known_errors": ["Against measurements, r²SCAN+rVV10's mean absolute error, as a share of their mean, is 0.4% for lattice constants (16 values; 8% in changes between like cases, with 15 of 16 the right way; mark met); 21% for polar displacements in the types of NbOI₂ and CuInP₂S₆ (8 values, mostly too low; 33% in changes between like cases, with 5 of 5 the right way; mark missed); 5% for the metals' pairing in NbOI₂'s type (3 values, mostly too high; 16% in changes between like cases, with 3 of 3 the right way; mark met); and it's right on whether one cell is polar, antipolar or centred for 17 of 17 compounds (mark met). The marks are our own, and were set beforehand. Nearly all those measurements are of bulk crystals, and some at room temperature. They don't include the lattices of SnS, SnSe, GeS or GeSe, on which the methods differ far more.", "Polarisations and barriers weren't checked against measurements. In an early sample of these monolayers, r²SCAN+rVV10's barriers differ from the RPA's by 4.6% (4 cases, mostly above, and 8% at worst). A barrier depends steeply on the lattice. Repeats with other shakes and four times the search found no lower form, and moved the relaxed barriers by up to 0.2 meV a cell in SnS, GeSe and In₂Se₃, and 2.5 meV (0.9%) in CuInP₂S₆.", "In an early sample, Quantum ESPRESSO differs from VASP by 0.1% (2 cases, mostly below, and 0.8% at worst) in the polarisation, and 3.0% (2 cases, and 47% at worst) in the barrier. Each such percentage is the sum of the differences' sizes over the sum of the values'. A later case can differ by more than the sample's worst.", "Band edges and gaps weren't checked against measurements. These methods' gaps, HSE06's included, are usually under a free layer's quasiparticle gap."], "doubts": ["Some of these results are doubtful; see the notes after them."], "verdict": {"r²SCAN+rVV10": "The polar form is a local minimum.", "r²SCAN": "The polar form is a local minimum.", "PBEsol": "The polar form is a local minimum.", "methods_agree_on_whether_it_has_a_stable_polar_form": "no"}, "form_relaxed_from_a_polar_start": {"r²SCAN+rVV10": {"lattice_A": [4.293, 3.925], "thickness_A": 3.01}, "r²SCAN": {"lattice_A": [4.44, 3.907], "thickness_A": 2.97}, "PBEsol": {"lattice_A": [4.047, 4.004], "thickness_A": 2.89}, "r²SCAN+rVV10_bonds_A": ["Sn: 1 S at 2.57, 2 S at 2.67, 2 S at 3.25"], "tension_along_x_and_y_N_per_m": {"r²SCAN+rVV10": [-0.32, -0.58], "r²SCAN": [-0.31, -0.59], "PBEsol": [-0.45, -0.61]}, "polarisation_pC_per_m": {"r²SCAN+rVV10": 334.0, "r²SCAN": 380.0, "PBEsol": 85.0, "HSE06": 333.0}, "effective_charge_e": {"r²SCAN+rVV10": 4.4, "r²SCAN": 4.3, "PBEsol": 5.0, "HSE06": 4.4}, "gap_eV": {"r²SCAN+rVV10": 1.793, "r²SCAN": 1.842, "PBEsol": 1.229, "PBEsol with spin–orbit coupling": 1.178, "HSE06": 2.125}, "valence_and_conduction_edges_against_the_vacuum_above_eV": {"r²SCAN+rVV10": [-4.875, -3.081], "r²SCAN": [-4.958, -3.116], "PBEsol": [-4.402, -3.173], "PBEsol with spin–orbit coupling": [-4.405, -3.227], "HSE06": [-5.034, -2.909]}, "their_places": {"r²SCAN+rVV10": ["Γ", "Γ"], "PBEsol with spin–orbit coupling": ["0.75 of the way from Γ to X", "0.80 of the way from Γ to Y"], "HSE06": ["0.75 of the way from Γ to X", "0.81 of the way from Γ to Y"]}}, "other_forms'_energies_on_that_lattice_meV_per_cell": {"with the shift turned along y": {"r²SCAN+rVV10": 95.27, "r²SCAN": 188.72, "PBEsol": "relaxes to no shift"}, "with the cell's two metals shifted opposite ways": {"r²SCAN+rVV10": 64.13, "r²SCAN": 91.15, "PBEsol": "relaxes to no shift"}, "relaxed from a start with the two planes slid opposite ways, and the metals close together between the chalcogens": {"r²SCAN+rVV10": 424.88, "r²SCAN": 350.99, "PBEsol": 453.33}}, "reversal_with_the_lattice_held": {"barrier_meV_per_cell": {"r²SCAN+rVV10": 79.32, "r²SCAN": 143.47, "PBEsol": 0.21, "HSE06": 74.25}, "methods_agree_that_the_top_is_above_the_polar_form": "yes", "route": {"r²SCAN+rVV10": "By the form with the cell's two metals shifted opposite ways, with a top on each side of that.", "r²SCAN": "By the form with the cell's two metals shifted opposite ways, with a top on each side of that.", "PBEsol": "By the form with no polar shift, which is its top to within 0.5 meV."}, "r²SCAN+rVV10_path": {"note": "The second half is the first one's image.", "distance_over_all_atoms_A": [0.0, 0.13, 0.27, 0.41, 0.54, 0.68], "energy_meV_per_cell": [0.0, 19.0, 60.6, 79.3, 71.0, 64.1], "bonds_at_the_top_A": ["Sn: 1 S at 2.55, 1 S at 2.82, 1 S at 2.93, 1 S at 2.94, 1 S at 3.05", "Sn: 1 S at 2.56, 1 S at 2.71, 1 S at 2.73, 1 S at 3.15, 1 S at 3.17"], "largest_force_left_at_the_top_eV_per_A": 0.006}}, "r²SCAN+rVV10_structure_relaxed_from_a_polar_start": {"cell_A": [[4.2925, 0.0, 0.0], [0.0, 3.9251, 0.0], [0.0, 0.0, 17.0]], "fractional_positions": {"Sn": "0.0919 0.0000 0.5884; 0.5919 0.5000 0.4116", "S": "0.4991 0.5000 0.5611; 0.9991 0.0000 0.4389"}}, "notes_on_the_results": {"doubts": ["In LDA the form with slid planes has little or no gap, so its energy depends more on the k-mesh."]}, "run_times": ["r²SCAN+rVV10 relaxation in VASP, 3 runs (4 atoms): 494 to 1,069 s each on 16 vCPUs (AMD EPYC).", "r²SCAN+rVV10 relaxation in VASP, 6 runs (4 atoms): 378 to 1,038 s each on 8 vCPUs (AMD EPYC, Intel Xeon).", "r²SCAN+rVV10 single point and bands in VASP (4 atoms): 544 s on 16 vCPUs (AMD EPYC).", "r²SCAN+rVV10 elastic band in VASP, 2 runs (4 atoms): 269 to 1,813 s each on 32 vCPUs (AMD EPYC, Intel Xeon).", "r²SCAN+rVV10 Berry phases in VASP (4 atoms): 398 s on 16 vCPUs (AMD EPYC).", "r²SCAN relaxation in VASP, 6 runs (4 atoms): 270 to 535 s each on 8 vCPUs (AMD EPYC, Intel Xeon).", "r²SCAN single point and bands in VASP (4 atoms): 90 s on 16 vCPUs (AMD EPYC).", "r²SCAN relaxation in VASP, 2 runs (4 atoms): 504 to 567 s each on 16 vCPUs (AMD EPYC).", "r²SCAN elastic band in VASP, 2 runs (4 atoms): 643 to 2,166 s each on 32 vCPUs (AMD EPYC).", "r²SCAN Berry phases in VASP (4 atoms): 351 s on 16 vCPUs (AMD EPYC).", "PBEsol relaxation in VASP, 8 runs (4 atoms): 102 to 469 s each on 8 vCPUs (AMD EPYC, Intel Xeon).", "PBEsol single point and bands in VASP (4 atoms): 77 s on 16 vCPUs (AMD EPYC).", "PBEsol single point and bands with spin–orbit coupling in VASP (4 atoms): 171 s on 32 vCPUs (AMD EPYC).", "PBEsol elastic band in VASP (4 atoms): 485 s on 32 vCPUs (AMD EPYC).", "PBEsol Berry phases in VASP (4 atoms): 163 s on 16 vCPUs (Intel Xeon).", "LDA relaxation in VASP, 6 runs (4 atoms): 36 to 416 s each on 8 vCPUs (AMD EPYC, Intel Xeon).", "LDA single point and bands in VASP (4 atoms): 82 s on 16 vCPUs (AMD EPYC).", "HSE06 single point in VASP, 4 runs (4 atoms): 445 to 938 s each on 32 vCPUs (AMD EPYC).", "r²SCAN+rVV10 single points with spin in VASP (4 atoms): 338 s on 16 vCPUs (Intel Xeon).", "r²SCAN+rVV10 single points with spin in VASP (4 atoms): 488 s on 8 vCPUs (AMD EPYC).", "HSE06 Berry phases in VASP (4 atoms): 914 s on 16 vCPUs (AMD EPYC)."]}